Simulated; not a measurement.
{"formula": "RbLiSb2Cl8", "space_group": "P-1", "property": "orbital make-up of the electronic states", "method": {"name": "r²SCAN+rVV10, with Löwdin's projections of the states", "program": "our DFT code", "known_error": "In our tests on 61 crystals, our DFT code and VASP agreed within 0.05 eV on a centre and 1 point on a share nine times in ten, but another choice of orbitals often changes a share by 10 to 60% of itself, and typically moves a centre by 0.1 eV, or by 0.3 for an early metal's d and 0.7 for a metal's p."}, "notes": ["Our DFT code projects the states on free atoms' orbitals, made orthogonal by Löwdin's method, and our own script averages over energy, so counts and shares are approximate.", "A shell's centre is the mean energy of the middle 80% of its filled states, over all its element's atoms, and its marks are the means around their 10% and 90% points. Its count includes its share of the bonds, so a formally empty shell has one too.", "Energies are from the valence-band top, and states are counted down to −17 eV. A shell may have gaps between its marks, so its centre is a mean and needn't be a level. Weight in a distant band can pull a mark far out, and the centre too.", "The shares of the highest filled and the lowest empty state are means over any states that are degenerate with them. Those within 0.3 eV can differ, since a flatter band nearby can outweigh that state.", "The rest of the states lies in shells that aren't named, such as most elements' outer s, or in no orbital, as between the atoms. Most metals' empty p shells aren't projected on, so their neighbours' counts and shares take in part of that weight.", "These states are calculated without spin–orbit coupling, which would split Rb 4p and Sb 5p.", "The remaining notes are on the crystal's structure and ground state.", "The gap of a halide in r²SCAN+rVV10 is typically 25 to 35% too narrow, by our tests."], "caution": "The crystal's structure or ground state is in some doubt; see the notes after the results.", "values": {"filled_shells": {"Rb 4p": {"electrons_per_atom": 6.0, "centre_eV": -9.01, "lower_mark_eV": -9.1, "upper_mark_eV": -8.9}, "Sb 5s": {"electrons_per_atom": 1.9, "centre_eV": -7.13, "lower_mark_eV": -12.9, "upper_mark_eV": -0.4}, "Sb 5p": {"electrons_per_atom": 2.0, "centre_eV": null, "lower_mark_eV": null, "upper_mark_eV": -1.4}, "Cl 3p": {"electrons_per_atom": 5.5, "centre_eV": -1.92, "lower_mark_eV": -4.0, "upper_mark_eV": -0.6}}, "shares_within_0.3_eV_of_the_valence_band_top_percent": {"Cl 3p": 76, "Sb 5s": 15, "Sb 5p": 8, "the rest": 2}, "shares_within_0.3_eV_of_the_conduction_band_bottom_percent": {"Sb 5p": 56, "Cl 3p": 25, "Sb 5s": 5, "the rest": 14}, "shares_of_the_highest_filled_state_percent": {"Cl 3p": 73, "Sb 5s": 18, "Sb 5p": 8, "the rest": 1}, "shares_of_the_lowest_empty_state_percent": {"Sb 5p": 55, "Cl 3p": 25, "Sb 5s": 6, "the rest": 15}}, "structure": {"cell": {"a": 6.006, "b": 6.353, "c": 9.18, "alpha": 95.51, "beta": 92.72, "gamma": 85.45}, "sites": [["Rb", "1a", 0, 0, 0], ["Li", "1b", 0, 0, 0.5], ["Sb", "2i", 0.4929, 0.5071, 0.7298], ["Cl", "2i", 0.2152, 0.8436, 0.6971], ["Cl", "2i", 0.2769, 0.8491, 0.2848], ["Cl", "2i", 0.2661, 0.3497, 0.5304], ["Cl", "2i", 0.2481, 0.4148, 0.914]], "relaxed_in": "r²SCAN+rVV10", "starting_structure": "a calculated one from the Alexandria database"}, "ground_state": {"method": "r²SCAN+rVV10", "program": "our DFT code", "energy_above_hull_meV_per_atom": 69, "magnetic_order": "none"}, "notes_on_the_results": {"notes": ["Part of Sb 5p lies far down, among the s bands, which pull its lower mark down to −14.5 eV, and can pull its centre too, which comes out at −4.71 eV, so neither is given as a value.", "The highest energy at which Rb 4p holds most of the states is −8.92 eV, and the next band begins 0.50 eV above that.", "The remaining notes are on the crystal's structure and ground state.", "The crystal's relaxation moved far from the starting structure."]}, "run_times": {"this_property": ["Our DFT code, r²SCAN+rVV10 single point with density of states (12 atoms, 60 k-points, 540-point k-mesh for the density of states): 44 s on 16 vCPUs (Intel Xeon)."]}}